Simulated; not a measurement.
{"formula": "Ag2HgSiTe2Se2", "space_group": "C2", "property": "Pockels effect", "method": {"name": "r²SCAN perturbation theory for χ⁽²⁾, the Raman tensors and the Born charges, and r²SCAN+rVV10 finite displacements for the vibrations at Γ, in a clamped cell at 0 K and at low optical frequency", "program": "The DFT code, with our own scripts for combining those by Veithen, Gonze and Ghosez's formula", "known_error": "The error of these figures isn't known, since our tests against measurement counted no such run."}, "notes": ["The values leave out spin–orbit coupling.", "The remaining notes are on the crystal's structure and ground state.", "r²SCAN+rVV10 puts Cu's and Ag's filled d levels too high, so such a compound's gap is typically 0.6 to 1.1 eV too narrow, and can close.", "With spin–orbit coupling a gap in r²SCAN+rVV10 is usually too narrow, so it needn't be nearer the real one than the gap without."], "caution": "Some of these results are doubtful; see the notes after them.", "values": {"largest_r_pm_per_V": null, "largest_n3r_pm_per_V": null, "largest_n3r_over_the_permittivity_along_the_field_pm_per_V": null}, "structure": {"cell": {"a": 13.377, "b": 6.056, "c": 6.024, "beta": 115.11}, "sites": [["Ag", "4c", 0.2454, 0, 0.292], ["Hg", "2a", 0, 0.609, 0], ["Si", "2b", 0, 0.0854, 0.5], ["Te", "4c", 0.1346, 0.8299, 0.8264], ["Se", "4c", 0.1062, 0.2772, 0.3553]], "relaxed_in": "r²SCAN+rVV10", "starting_structure": "a calculated one from the Open Quantum Materials Database"}, "ground_state": {"method": "r²SCAN+rVV10", "program": "dft", "energy_above_hull_meV_per_atom": 67, "magnetic_order": "none"}, "notes_on_the_results": {"notes": ["This run failed a check, so its figures are only in these notes, as calculated, and aren't given as values. In r²SCAN+rVV10 the least direct gap is only 0.58 eV, under our limit of 0.7 eV, below which a response of third order depends strongly on the gap, and may not be converged.", "The electrons' response keeps r²SCAN's own gap, which is about 0.6 eV on its k-mesh, though a mesh can miss the band edges. The cell is clamped, as above its acoustic resonances, so the part that a piezoelectric strain adds is left out.", "r in pm/V, with its electrons' and its ions' parts in brackets, and x along a, y along b and z normal to both: r₄₃ = +21.9 (+9.57, +12.4), r₃₂ = +18.4 (+9.70, +8.68), r₂₂ = +12.9 (+8.44, +4.42), r₄₁ = +7.26 (+3.71, +3.55), r₅₂ = +5.48 (+3.91, +1.57), r₆₃ = +5.26 (+3.86, +1.39), and the other independent entries are smaller.", "The largest coefficient for any polarisation of the light and direction of the field is 29.1 pm/V, for light polarised at θ = 44° from z and φ = 73° from x, and a field at θ = 40° from z and φ = 65° from x. The clamped permittivity along that field is 17.4.", "Of that coefficient, taken as positive, the electrons give +14.9 pm/V and the ions +14.3. The ions' largest parts come from the vibrations at 20 cm⁻¹ (+8.15 pm/V, with its kinetic energy 50% on Hg, 25% on Ag and 19% on Te), 24 cm⁻¹ (+2.29 pm/V, with 42% on Hg, 39% on Ag and 16% on Te) and 40 cm⁻¹ (+1.63 pm/V, with 51% on Hg, 22% on Te and 18% on Ag). An assumed error of 0.06 eV/Å² in the force constants could change the largest r by about 3.10 pm/V.", "The electrons' refractive index n at low frequency is 3.096 for light polarised at θ = 89° from z and φ = 180° from x; 3.160 at θ = 1° from z and φ = 0° from x; 3.181 along b (x lies along a, and z is normal to a and b). A field E changes the refractive index n by −n³rE/2.", "The product n³r reaches 926 pm/V, for about the same light and field as r.", "The ratio of n³r to the clamped permittivity along the field reaches 54.3 pm/V, for light polarised at θ = 45° from z and φ = 74° from x, and a field at θ = 43° from z and φ = 44° from x. There n is 3.168, the clamped permittivity is 16.5, and r is 28.2 pm/V, of which the electrons give +14.4 pm/V and the ions +13.8. The ions' largest parts come from the vibrations at 20 cm⁻¹ (+8.41 pm/V, with its kinetic energy 50% on Hg, 25% on Ag and 19% on Te) and 24 cm⁻¹ (+1.90 pm/V, with 42% on Hg, 39% on Ag and 16% on Te). An assumed error of 0.06 eV/Å² in the force constants could change the r in the largest n³r over the permittivity by about 3.08 pm/V."]}, "run_times": {"this_property": ["r²SCAN DFPT Raman tensors and χ⁽²⁾ with their ground state (8 atoms, 4×4×4 k-mesh, 7×7×7 k-mesh for the density and further k-points of its own for the field's response): 21 min on 16 vCPUs (AMD EPYC).", "r²SCAN+rVV10 finite-difference Γ-point phonons with their ground state (8 atoms, 200 k-points): 11 s on one H100 GPU.", "r²SCAN+rVV10 finite-difference Γ-point phonons with their ground state (8 atoms, 720 k-points): 8.1 min on 16 vCPUs (AMD EPYC).", "r²SCAN DFPT permittivity and Born charges with their ground state (8 atoms, 200 k-points, further k-points of its own for the field's response): 8 s on one H100 GPU.", "Together these used 7.9 vCPU-hours and 19 s of an H100."]}}